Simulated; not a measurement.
{"formula": "NiRhNbO6", "space_group": "P4_2nm", "property": "band gap and magnetic moments under pressure", "method": {"name": "r²SCAN+U (U = 2.4 eV on Ni), from cells of slightly less and more volume with the shape and atoms relaxed, at 0 K", "program": "dft", "known_error": "In our tests of r²SCAN on nine mostly stiff crystals without moments, the gap's dE/d ln V was on average 1.0 eV from the measured one and its dE/dP 7 meV per GPa, though a soft crystal's error per GPa can be many times that, and those tests say nothing of a magnet's slopes."}, "notes": ["The remaining notes are on the crystal's structure and ground state.", "r²SCAN+U can choose the wrong magnetic order, or give one to a crystal that really has none."], "caution": "The crystal's structure or ground state is in some doubt; see the notes after the results.", "values": {"gap_slope_with_pressure_meV_per_GPa": -12.9, "gap_slope_with_log_volume_eV": 2.52, "least_direct_gap_slope_with_log_volume_eV": 2.12, "log_moment_slope_with_log_volume": 0.76, "hydrostatic_bulk_modulus_GPa": 195}, "structure": {"cell": {"a": 4.615, "c": 9.117}, "sites": [["Ni", "2a", 0, 0, 0], ["Rh", "2a", 0, 0, 0.3346], ["Nb", "2a", 0, 0, 0.6653], ["O", "4c", 0.1947, 0.1947, 0.5015], ["O", "4c", 0.1969, 0.1969, 0.1721], ["O", "4c", 0.2075, 0.2075, 0.8285]], "relaxed_in": "r²SCAN+U (U = 2.4 eV on Ni)", "starting_structure": "a calculated one from the Alexandria database"}, "ground_state": {"method": "r²SCAN+U", "program": "dft", "energy_above_hull_meV_per_atom": 89, "band_gap_eV": 0.31, "magnetic_order": "antiferromagnetic"}, "notes_on_the_results": {"notes": ["With 1% less and more volume (steps of 0.01 in ln V), and the shape and atoms relaxed, in the same magnetic order, the pressure changes by +2.00 and −1.91 GPa, which is a bulk modulus of 195 GPa. Each 1% of volume changes a by 0.40% and c by 0.21%.", "The r²SCAN+U gap changes by −26 meV when squeezed and by +24 meV when stretched, so dE/d ln V is 2.52 eV and dE/dP is −12.9 meV per GPa.", "The least direct gap changes by −22 meV when squeezed and by +21 meV when stretched, so its dE/d ln V is 2.12 eV and its dE/dP is −10.9 meV per GPa.", "The integral of the spin density's size, which is 0.37 μB per atom, changes by −0.80% when squeezed and by +0.71% when stretched, so d ln m/d ln V is 0.76.", "The remaining notes are on the crystal's structure and ground state.", "The crystal has moments on Rh, which has no U, and in our tests on such compounds the gap in r²SCAN+U was typically a third of HSE06's.", "The ground state leaves out spin–orbit coupling, which is strong on Rh, and can change or remove the moments, and with them the order and any gap."]}, "run_times": {"this_property": ["r²SCAN+U relaxation in a fixed cell, 5 runs (36 atoms, 100 k-points, spin-polarised): from 39 s (1 step) to 72 s (7 steps) on 16 vCPUs (AMD EPYC), summing to 4.4 min.", "r²SCAN+U single point with band energies, 3 runs (36 atoms, 100 k-points, spin-polarised): from 42 s (bands at 33 k-points) to 54 s (bands at 34 k-points) on 16 vCPUs (AMD EPYC), summing to 2.4 min.", "Together these used 1.8 vCPU-hours."]}}